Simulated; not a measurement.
{"material": "Al0.75Sc0.25N with P on 8.33% of the anion sites, stress-free", "series": ["Wurtzites with 4 P on anion sites, in a cell of 48 formula units, stress-free: the host changes", "Al0.75Sc0.25N with n P on anion sites, in a cell of 48 formula units, stress-free: the number n changes"], "method": "Plane-wave PAW DFT in our DFT code, with static nuclei, in a neutral periodic cell of 48 formula units, Al36Sc12P4N44. Structures were searched with the learned potential PET-MAD, which also proposed the steps, and relaxed on r²SCAN+rVV10's forces at the k-point (¼, ¼, ¼). Values in r²SCAN, PBEsol and LDA are each relaxed again in that functional, on its own lattice, and HSE06's are single points on the r²SCAN+rVV10 structures. Energies, gaps and charges are taken on four k-points that include Γ, after a search for lower electronic states, which also tries spin in the main method, and in the others if the gap is narrow. A gap is between the last filled and the first empty level there, a defect's included. The smooth cutoff is centred at 570 eV, or 510 eV in HSE06. The cell's size and c/a are free, and it keeps its hexagonal shape. The cations are in one fixed quasi-random arrangement. Coordinations are Hoppe's effective ones, with their weighted bond lengths. The dopants' and vacancies' sites aren't searched again in the reversed state, so it can differ in energy. Uniform reversal is a climbing elastic band on which the columns of atoms along c are held in step. The atoms are otherwise free. A barrier is its top over the starting state. That top wasn't tested for a second unstable direction, so a lower way may lie beside it. The polarisation is half the charge that a reversal moves along c, by Berry phases. Those phases, and the images' and the reversed state's energies, are at (¼, ¼, ¼). The steepest slope is the field along c at which the band's own path would run downhill throughout. Nothing is relaxed in a field, so it only estimates the intrinsic coercive field. Real films switch by nuclei and moving walls, at lower fields. The free path holds no atoms, and its barrier depends on the cell's size. It was searched with PET-MAD, on which its way between the saddles rests. The other methods have only the saddle that is highest in the main one.", "known_errors": ["The checks against measurements give mean differences, for r²SCAN+rVV10 unless another method is named. Our marks were set beforehand. A value's is in brackets, and changes between compositions or stresses have to be within 50% of their size, with 80% going the right way.", "The polarisation, against the remanent one of AlScN, AlBN, AlYN, AlGdN, GaScN and ZnMgO films: 7% off on 15 values (mark 10%); the changes are 37% off; 6 of 6 go the right way. This met our marks.", "The steepest slope of a uniform reversal's energy against its polarisation, in stress-free cells, against alloy films' coercive fields: 4.0 times as large on 9 values (mark 50%). This missed our marks. In clamped AlScN it's 6 times. Films switch by nuclei and moving walls.", "That slope's relative changes, against those of coercive fields: the changes are 39% off; 12 of 14 go the right way. This met our marks.", "Barriers have no measured values. Other dopants weren't checked, nor the effects of vacancies.", "VASP's r²SCAN+rVV10 differs by 1% on 6 barriers (of 228 meV per formula unit on average).", "In undoped crystals, on 24 barriers (of 409 meV per formula unit on average), the differences from the RPA are 3% for r²SCAN+rVV10, 4% for r²SCAN, 8% for PBEsol, 4% for LDA and 2% for HSE06.", "The free path is searched twice, the second time harder, and the lower sound one is kept. ", "Our DFT code warns that the Berry phases' mesh is coarse, but 2×2×4 k-points changed 7 polarisations by 0.2% at most.", "Another quasi-random arrangement of the dopants changed 12 uniform barriers by 4% on average, and 19 meV per formula unit at most."], "starting_state": {"r²SCAN+rVV10": {"a_A": 3.29, "c_A": 5.038, "c_over_a": 1.531, "mean_u": 0.396, "least_and_most_buckling_of_a_column_A": [0.12, 0.65], "volume_per_cation_site_A3": 23.62, "by_element": {"Al": {"coordination": 3.8, "bond_A": 1.909, "bader_charge_e": 2.48}, "Sc": {"coordination": 3.8, "bond_A": 2.114, "bader_charge_e": 1.88}, "N": {"coordination": 3.8, "bond_A": 1.934, "bader_charge_e": -2.35}, "P": {"coordination": 4.2, "bond_A": 2.362, "bader_charge_e": -2.14}}}, "gap_eV": {"r²SCAN+rVV10": 2.19, "HSE06": 2.82}}, "uniform_reversal": {"by the layered hexagonal structure": {"motion": "Each buckled layer flattens, and buckles the other way.", "barrier_meV_per_formula_unit": {"r²SCAN+rVV10": 217.1, "r²SCAN": 225.4, "PBEsol": 173.6, "LDA": 170.1, "HSE06": 216.3}, "polarisation_uC_per_cm2": {"r²SCAN+rVV10": 105.2, "r²SCAN": 105.4, "PBEsol": 103.6, "LDA": 104.7}, "steepest_slope_as_a_field_there_and_back_MV_per_cm": {"r²SCAN+rVV10": [24.4, 21.9], "r²SCAN": [25.2, 22.8], "PBEsol": [20.1, 18.0], "LDA": [20.0, 18.1]}, "reversed_state's_energy_meV_per_formula_unit": {"r²SCAN+rVV10": 35.1, "r²SCAN": 35.5, "PBEsol": 31.0, "LDA": 30.5}, "r²SCAN+rVV10": {"anions'_mean_travel_against_the_cations_A": 1.035, "effective_charge_of_an_anion_over_that_travel_e": -2.99, "images": {"charge_switched_uC_per_cm2": [0.0, 6.4, 15.1, 27.2, 45.5, 72.8, 109.6, 138.6, 164.6, 182.7, 195.0, 203.8, 210.4], "energy_meV_per_formula_unit": [0.0, 9.6, 37.6, 81.1, 136.8, 191.7, 216.8, 201.5, 158.2, 110.1, 70.7, 44.5, 35.1], "largest_force_left_eV_per_A": 0.08}}, "top": {"r²SCAN+rVV10": {"a_A": 3.441, "c_A": 4.413, "c_over_a": 1.282, "mean_u": 0.5028, "least_and_most_buckling_of_a_column_A": [-0.02, 0.04], "volume_per_cation_site_A3": 22.62, "by_element": {"Al": {"coordination": 4.0, "bond_A": 1.955, "bader_charge_e": 2.5}, "Sc": {"coordination": 4.5, "bond_A": 2.135, "bader_charge_e": 1.85}, "N": {"coordination": 4.1, "bond_A": 1.981, "bader_charge_e": -2.36}, "P": {"coordination": 4.7, "bond_A": 2.334, "bader_charge_e": -2.09}}}, "gap_eV": {"r²SCAN+rVV10": 1.47, "HSE06": 2.12}}}}, "lowest_free_path_found": {"search": "PET-MAD relaxed 10 paths, towards 1 reversed state. The one that was kept, by its r²SCAN+rVV10 top, began as the route by the layered hexagonal structure, taken by single columns. It has 21 high summits in PET-MAD, of which r²SCAN+rVV10 refined 2.", "barrier_meV_per_formula_unit": {"r²SCAN+rVV10": 71.7, "r²SCAN": 69.5, "PBEsol": 67.5, "LDA": 69.4, "HSE06": 69.3}, "r²SCAN+rVV10": {"barrier_eV_per_cell": 3.44, "barrier_over_the_lowest_uniform_one": 0.33, "columns_at_the_top": {"under a fifth of the way": 7, "on their way": 3, "over four fifths of the way": 14}}, "top": {"r²SCAN+rVV10": {"a_A": 3.305, "c_A": 5.05, "c_over_a": 1.528, "mean_u": 0.5415, "least_and_most_buckling_of_a_column_A": [-0.64, 0.67], "volume_per_cation_site_A3": 23.88, "by_element": {"Al": {"coordination": 3.7, "bond_A": 1.906, "bader_charge_e": 2.48}, "Sc": {"coordination": 3.8, "bond_A": 2.117, "bader_charge_e": 1.88}, "N": {"coordination": 3.7, "bond_A": 1.931, "bader_charge_e": -2.35}, "P": {"coordination": 4.4, "bond_A": 2.373, "bader_charge_e": -2.14}}}, "gap_eV": {"r²SCAN+rVV10": 2.12, "HSE06": 2.76}}}, "changes": {"from": "AlN with Sc on 25% of the cation sites, stress-free", "the barrier to uniform reversal by the layered hexagonal structure, in meV per formula unit": {"r²SCAN+rVV10": 99.7, "r²SCAN": 98.6, "PBEsol": 88.2, "LDA": 90.3, "HSE06": 101.0, "methods_agree_on_the_sign": "yes"}, "the barrier on the lowest free path found, in meV per formula unit": {"r²SCAN+rVV10": -3.5, "r²SCAN": -3.7, "PBEsol": -3.9, "LDA": -4.0, "HSE06": -3.0, "methods_agree_on_the_sign": "yes"}, "the polarisation that reverses by the layered hexagonal structure, in μC/cm²": {"r²SCAN+rVV10": -11.7, "r²SCAN": -11.9, "PBEsol": -12.0, "LDA": -11.9, "methods_agree_on_the_sign": "yes"}}, "r²SCAN+rVV10_structure_at_the_top_by_the_layered_hexagonal_structure": {"cell_A": [[10.323, 0.0, 0.0], [0.0, 11.92, 0.0], [0.0, 0.0, 8.825]], "fractional_positions": {"Al": "0.9920 0.0041 0.9645; 0.1460 0.2553 0.9612; 0.9927 0.1623 0.2164; 0.1368 0.4114 0.2110; 0.9911 0.0044 0.4823; 0.1294 0.2578 0.4823; 0.9886 0.1664 0.7288; 0.1467 0.4161 0.7346; 0.9900 0.5016 0.9639; 0.9932 0.6672 0.2237; 0.1354 0.9143 0.2212; 0.9909 0.5029 0.4818; 0.1336 0.7568 0.4777; 0.9891 0.6653 0.7221; 0.1468 0.9161 0.7273; 0.3201 0.2012 0.1966; 0.5275 0.4065 0.2259; 0.5314 0.2526 0.4742; 0.3326 0.4939 0.9565; 0.5170 0.7484 0.9546; 0.5289 0.9148 0.2211; 0.5337 0.7559 0.4916; 0.5195 0.9138 0.7290; 0.8361 0.2514 0.9680; 0.6765 0.1613 0.2221; 0.6782 0.0009 0.4797; 0.8333 0.2482 0.4787; 0.6774 0.1638 0.7254; 0.8371 0.4152 0.7219; 0.6771 0.5035 0.9662; 0.8355 0.7508 0.9703; 0.8395 0.9167 0.2308; 0.6792 0.5012 0.4805; 0.8363 0.7534 0.4763; 0.6831 0.6674 0.7247; 0.8374 0.9151 0.7169", "Sc": "0.1470 0.7520 0.9677; 0.3300 0.9960 0.9645; 0.5125 0.2531 0.9751; 0.3335 0.9592 0.5004; 0.3270 0.1741 0.7316; 0.5167 0.4167 0.7242; 0.3375 0.7036 0.2024; 0.3253 0.4612 0.4902; 0.3322 0.6689 0.7347; 0.6810 0.9973 0.9701; 0.8374 0.4098 0.2251; 0.6763 0.6666 0.2223", "N": "0.9912 0.0046 0.2266; 0.1409 0.2554 0.2127; 0.9879 0.1638 0.4802; 0.1352 0.4110 0.4845; 0.9908 0.0053 0.7246; 0.1398 0.2554 0.7349; 0.9907 0.1646 0.9698; 0.1490 0.4193 0.9643; 0.9994 0.5099 0.2257; 0.1397 0.7597 0.2238; 0.9884 0.6637 0.4789; 0.1369 0.9118 0.4891; 0.9920 0.5044 0.7243; 0.1438 0.7530 0.7258; 0.9804 0.6577 0.9720; 0.1468 0.9251 0.9629; 0.5189 0.2488 0.2243; 0.5292 0.4098 0.4790; 0.3317 0.9877 0.7252; 0.5193 0.2418 0.7276; 0.3178 0.1870 0.9748; 0.5143 0.4277 0.9714; 0.5202 0.7644 0.2214; 0.5301 0.9106 0.4930; 0.3205 0.4848 0.7324; 0.5247 0.7506 0.7294; 0.3438 0.6714 0.9656; 0.5106 0.9073 0.9610; 0.6793 0.9999 0.2318; 0.8347 0.2372 0.2274; 0.6786 0.1622 0.4771; 0.8352 0.4133 0.4827; 0.6797 0.0019 0.7217; 0.8322 0.2520 0.7236; 0.6854 0.1682 0.9751; 0.8350 0.4132 0.9673; 0.6703 0.4953 0.2257; 0.8450 0.7591 0.2302; 0.6811 0.6643 0.4825; 0.8360 0.9164 0.4784; 0.6882 0.5088 0.7252; 0.8363 0.7548 0.7213; 0.6776 0.6659 0.9683; 0.8486 0.9074 0.9739", "P": "0.3329 0.0013 0.2310; 0.3279 0.1791 0.4557; 0.3331 0.4918 0.2141; 0.3342 0.6743 0.4671"}}, "run_times": ["one route's r²SCAN+rVV10 relaxations and elastic bands in our DFT code, with starts and steps from PET-MAD (96 atoms): 1,458 s on 8 vCPUs (Intel Xeon).", "a search for paths with PET-MAD, and its r²SCAN+rVV10 saddles in our DFT code, 2 runs (96 atoms): 2,136 to 6,095 s each on 16 vCPUs (AMD EPYC, Intel Xeon).", "r²SCAN+rVV10 single points in our DFT code, with a search for lower electronic states and Bader charges (96 atoms): 590 s on 8 vCPUs (AMD EPYC 9755).", "the phases, bands and saddle relaxed again in r²SCAN, in our DFT code, with steps from PET-MAD (96 atoms): 1,268 s on 8 vCPUs (Intel Xeon).", "r²SCAN single points in our DFT code, with a search for lower electronic states (96 atoms): 258 s on 8 vCPUs (AMD EPYC 9755).", "the phases, bands and saddle relaxed again in PBEsol, in our DFT code, with steps from PET-MAD (96 atoms): 414 s on 8 vCPUs (Intel Xeon).", "PBEsol single points in our DFT code, with a search for lower electronic states (96 atoms): 149 s on 8 vCPUs (Intel Xeon).", "the phases, bands and saddle relaxed again in LDA, in our DFT code, with steps from PET-MAD (96 atoms): 759 s on 8 vCPUs (AMD EPYC).", "LDA single points in our DFT code, with a search for lower electronic states (96 atoms): 124 s on 8 vCPUs (AMD EPYC).", "HSE06 single points in our DFT code, with a search for lower electronic states (96 atoms): 78 s on one H100.", "r²SCAN+rVV10 single points in our DFT code, with a search for lower electronic states and Berry phases (96 atoms): 1,318 s on 8 vCPUs (Intel Xeon).", "r²SCAN single points in our DFT code, with a search for lower electronic states and Berry phases (96 atoms): 638 s on 8 vCPUs (AMD EPYC).", "PBEsol single points in our DFT code, with a search for lower electronic states and Berry phases (96 atoms): 101 s on 8 vCPUs (AMD EPYC).", "LDA single points in our DFT code, with a search for lower electronic states and Berry phases (96 atoms): 88 s on 8 vCPUs (AMD EPYC 9755)."]}